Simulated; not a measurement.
{"material": "amorphous SiO₂/largely crystalline HfO₂ with an oxide layer of 50% Nb and 50% Zr", "family": "dipole layers between amorphous silica and largely crystalline hafnia", "design": {"dopant": "Nb", "codopant": "Zr", "share": 50}, "added_cations_1e14_per_cm2": {"Nb": 3.63, "Zr": 3.63}, "method": "Learned potentials made this structure. NEP89 quenched the two films, and PET-MAD relaxed them, and then, with every mass set to 25 u, melted the middle of the stack at 5000 K, held it at 3200 K for 4.5 ps, cooled it to 1400 K in 9 ps and then to 100 K, and relaxed it. r²SCAN at 500 eV (PAW, Γ point, dipole correction) then relaxed it for up to 12 steps, towards 0.12 eV/Å. Atoms tagged 0 stayed where the potentials put them, and those tagged 2 moved as one body. The undoped stacks' and crystalline oxides' values were calculated beforehand in the DFT code, with the same PAW files. A threshold shift is the vacuum step of a blank, which is the same stack with a layer of HfO₂, less this stack's.", "check_against_measurements": "This method missed its check: for six elements, differences between mean shifts were 0.32 V off, where 0.25 was allowed and predicting no change gives 0.44. That supports a large change's direction, and not its size. The other quantities are unchecked. No measured shift was compared for Nb. No measured shift was compared for Zr.", "limits": "There is no silicon channel, gate metal or fixed charge, and the layer was put at the interface by hand. The potentials have no explicit long-range electrostatics. PET-MAD's energies favour large dipoles more than r²SCAN's do, so it probably exaggerates differences between layers. The slab's free faces can set its gap. The melt's height is fixed by an assumed volume for each oxide, which the added thickness mostly repeats.", "note": "This is one small glass. Its step scatters from glass to glass by 0.6 to 1.2 V, depending on the layer, so only the mean of many is a prediction. A state's shares are as the DFT code divides it among the atoms, and another division would give other shares.", "zero_of_the_shifts": "The blank only adds HfO₂ to HfO₂, which should shift nothing, yet its vacuum step lies 0.26 ± 0.05 V from that of the stack with no layer, for an unknown cause. So the zero of these shifts is unsure by about that much, and those from the blank were mostly more negative than the measured ones. This layer's mean shift is negative from the blank and positive from the stack with no layer, so the calculation doesn't show which way it moves a threshold.", "threshold_shift_of_all_cells_V": {"mean": -0.132, "standard_error": 0.067, "cells": 126, "mean_from_the_stack_with_no_layer": 0.133}, "r2SCAN": {"vacuum_step_hafnia_less_silica_eV": -1.426, "slab_gap_eV": 3.719, "highest_filled_state_shares": {"O": 0.96, "Si": 0.03, "Hf": 0.0, "Zr": 0.01, "Nb": 0.0}, "lowest_empty_state_shares": {"O": 0.33, "Si": 0.0, "Hf": 0.07, "Zr": 0.05, "Nb": 0.55}, "threshold_shift_V": 0.972, "largest_force_left_eV_per_angstrom": 0.115, "dopants": {"Nb": {"effective_coordination_number": 4.59, "oxygen_bond_angstrom": 1.919, "share_of_its_oxygens_on_Si": 0.14, "share_of_its_oxygens_on_Hf": 0.67}, "Zr": {"effective_coordination_number": 4.85, "oxygen_bond_angstrom": 2.038, "share_of_its_oxygens_on_Si": 0.38, "share_of_its_oxygens_on_Hf": 0.48}}, "Si_O_Si_bridges": 43, "oxygens_on_one_Si": 10, "O_O_bonds": 0}, "structure_from_the_learned_potentials": {"cell_angstrom": [10.5, 10.5, 30.0], "elements": "O O Si Si Si O O O Si O O Si O O Si O Si O Si Si O O O O O Si O Si O O O O Si O Si Si O O Si O O O O Si O O O O O O Si O O Si O O O O O O Si O Si O Si Si O O O Si Si O O O O O O O Hf O O Hf O Hf O Hf Hf O Hf O Hf Hf O O Hf O O O Hf O O O O O O Hf O O Hf O O Hf O O Hf O Hf O Hf O Hf Hf Hf O Hf O Hf O O O Hf O O O O O O O O O Hf O O Hf Zr O O O O O O Zr Zr Nb Zr O Nb O O O O O O Nb O O O O Nb O", "tags": "11100011100110011011101000011110000000100010011110101111001111101011100022111121112122111221121122212221122111211111211112212211121212112211111211111111111111111111111111", "positions_angstrom": [[5.195, 0.043, 11.566], [9.841, 0.796, 10.759], [0.673, 6.638, 11.219], [5.177, 0.056, 7.067], [10.236, 8.836, 7.453], [8.065, 0.122, 8.766], [2.956, 5.411, 14.404], [2.599, 10.165, 10.552], [6.287, 2.965, 11.585], [1.141, 4.42, 7.847], [4.697, 5.555, 5.886], [1.403, 5.508, 14.026], [7.54, 3.468, 12.409], [2.021, 5.082, 5.482], [1.091, 3.98, 6.28], [1.465, 8.021, 11.281], [5.298, 0.761, 13.057], [6.965, 6.523, 7.03], [9.154, 10.137, 9.881], [4.801, 4.93, 9.646], [1.028, 6.095, 9.732], [5.476, 10.496, 8.63], [8.024, 6.898, 9.392], [4.266, 1.364, 6.668], [8.49, 2.088, 7.037], [3.159, 6.142, 6.012], [2.283, 10.496, 5.696], [5.392, 0.798, 10.081], [0.576, 4.241, 14.652], [1.54, 2.126, 10.487], [5.042, 6.447, 10.108], [9.384, 10.019, 6.657], [2.674, 8.983, 6.21], [4.204, 9.258, 6.788], [2.622, 1.268, 6.68], [8.585, 3.684, 6.694], [8.774, 4.814, 7.874], [2.877, 6.382, 7.6], [2.569, 1.11, 9.8], [6.706, 0.15, 6.461], [2.934, 7.616, 5.328], [1.292, 8.655, 7.042], [1.078, 1.15, 12.857], [8.154, 0.487, 7.188], [1.854, 2.555, 6.102], [8.377, 9.15, 10.885], [3.213, 4.663, 9.494], [6.642, 0.22, 13.788], [5.468, 4.092, 10.818], [9.471, 7.399, 7.26], [4.535, 5.86, 14.41], [7.084, 4.106, 6.103], [6.861, 7.339, 11.743], [0.361, 1.808, 11.549], [6.612, 1.822, 10.431], [4.163, 8.199, 11.582], [10.009, 3.853, 5.847], [5.543, 4.683, 8.25], [4.185, 0.668, 14.294], [9.583, 6.883, 11.441], [8.208, 7.539, 10.864], [4.937, 6.062, 12.855], [2.737, 8.935, 11.613], [2.164, 1.002, 8.24], [5.266, 7.023, 11.602], [2.068, 5.464, 8.663], [10.178, 3.148, 12.064], [4.06, 1.714, 9.894], [5.285, 2.329, 12.704], [8.352, 6.4, 7.892], [6.032, 5.204, 6.776], [10.206, 9.215, 9.034], [9.351, 3.306, 23.027], [1.845, 10.166, 22.408], [3.397, 1.081, 17.068], [7.529, 1.099, 20.791], [1.178, 5.677, 12.434], [1.15, 8.619, 20.354], [3.288, 8.567, 22.857], [1.778, 5.056, 16.987], [7.621, 4.244, 21.138], [9.064, 6.921, 15.043], [9.93, 8.65, 24.672], [5.914, 3.506, 21.96], [1.876, 1.572, 24.333], [3.057, 1.53, 22.67], [7.513, 0.09, 19.044], [5.026, 5.6, 21.73], [3.608, 1.58, 19.143], [4.105, 3.348, 22.823], [8.662, 1.387, 22.822], [5.586, 7.635, 16.944], [7.16, 6.53, 19.289], [6.786, 4.723, 23.568], [5.944, 0.16, 21.81], [5.741, 9.538, 16.115], [9.742, 7.0, 22.786], [7.188, 7.713, 24.598], [5.913, 6.587, 23.646], [6.659, 9.279, 20.46], [9.856, 10.142, 22.532], [1.48, 3.522, 22.534], [1.957, 8.618, 24.487], [6.71, 2.079, 23.002], [9.554, 10.347, 19.25], [0.602, 6.893, 24.247], [1.699, 6.782, 22.548], [2.329, 5.009, 20.641], [5.716, 7.384, 20.589], [10.328, 8.505, 17.332], [1.868, 4.997, 24.556], [0.131, 0.147, 17.374], [10.175, 3.969, 18.742], [1.991, 6.733, 18.842], [8.5, 4.932, 19.541], [0.952, 10.162, 15.65], [8.695, 5.21, 22.788], [9.823, 6.101, 16.838], [0.847, 3.33, 20.51], [8.925, 3.649, 15.846], [0.9, 6.614, 20.606], [2.999, 5.143, 22.848], [0.488, 3.355, 24.228], [9.672, 6.751, 19.553], [8.358, 8.51, 23.193], [9.872, 1.39, 24.515], [0.586, 0.092, 20.674], [10.139, 4.954, 21.16], [2.737, 8.552, 17.31], [7.355, 10.303, 23.191], [3.076, 4.865, 18.532], [9.892, 5.181, 24.568], [2.156, 1.605, 20.851], [5.372, 8.358, 22.41], [7.398, 6.928, 22.113], [1.638, 0.106, 18.825], [3.918, 6.733, 23.908], [4.283, 10.491, 23.095], [4.718, 5.713, 17.589], [3.478, 7.764, 20.933], [8.638, 7.53, 18.027], [4.855, 1.863, 20.972], [4.536, 3.33, 18.373], [0.664, 10.24, 24.121], [2.114, 0.315, 14.247], [6.139, 2.178, 15.962], [5.713, 0.833, 18.298], [3.874, 10.184, 19.995], [5.467, 4.759, 15.129], [9.076, 1.436, 14.213], [2.532, 9.3, 13.173], [1.322, 7.172, 16.832], [9.067, 3.589, 13.642], [10.488, 3.872, 16.721], [5.892, 4.023, 16.962], [4.752, 7.969, 18.829], [8.135, 0.118, 14.961], [0.477, 2.114, 16.879], [8.556, 0.407, 16.845], [7.249, 8.873, 18.017], [8.782, 8.904, 14.603], [10.114, 1.834, 21.113], [2.152, 3.081, 18.932], [5.096, 0.735, 16.443], [8.707, 5.583, 13.794], [7.45, 4.082, 18.122], [4.627, 7.239, 15.259], [7.444, 6.915, 16.372], [2.928, 8.761, 19.231], [0.758, 6.859, 14.802]]}, "structure_after_r2SCAN": {"cell_angstrom": [10.5, 10.5, 30.0], "elements": "O O Si Si Si O O O Si O O Si O O Si O Si O Si Si O O O O O Si O Si O O O O Si O Si Si O O Si O O O O Si O O O O O O Si O O Si O O O O O O Si O Si O Si Si O O O Si Si O O O O O O O Hf O O Hf O Hf O Hf Hf O Hf O Hf Hf O O Hf O O O Hf O O O O O O Hf O O Hf O O Hf O O Hf O Hf O Hf O Hf Hf Hf O Hf O Hf O O O Hf O O O O O O O O O Hf O O Hf Zr O O O O O O Zr Zr Nb Zr O Nb O O O O O O Nb O O O O Nb O", "tags": "11100011100110011011101000011110000000100010011110101111001111101011100022111121112122111221121122212221122111211111211112212211121212112211111211111111111111111111111111", "positions_angstrom": [[5.194, 0.078, 11.482], [9.88, 0.814, 10.726], [0.641, 6.695, 11.13], [5.177, 0.056, 7.067], [10.236, 8.836, 7.453], [8.065, 0.122, 8.766], [2.92, 5.387, 14.26], [2.55, 10.277, 10.582], [6.249, 3.02, 11.502], [1.141, 4.42, 7.847], [4.697, 5.555, 5.886], [1.377, 5.524, 13.869], [7.508, 3.44, 12.348], [2.021, 5.082, 5.482], [1.091, 3.98, 6.28], [1.426, 8.081, 11.223], [5.26, 0.82, 12.946], [6.965, 6.523, 7.03], [9.169, 10.157, 9.868], [4.79, 5.009, 9.619], [0.996, 6.162, 9.648], [5.476, 10.496, 8.63], [8.01, 6.913, 9.381], [4.266, 1.364, 6.668], [8.49, 2.088, 7.037], [3.159, 6.142, 6.012], [2.283, 10.496, 5.696], [5.381, 0.853, 10.022], [0.535, 4.27, 14.488], [1.537, 2.241, 10.41], [5.012, 6.552, 10.004], [9.384, 10.019, 6.657], [2.674, 8.983, 6.21], [4.204, 9.258, 6.788], [2.622, 1.268, 6.68], [8.585, 3.684, 6.694], [8.774, 4.814, 7.874], [2.877, 6.382, 7.6], [2.563, 1.187, 9.782], [6.706, 0.15, 6.461], [2.934, 7.616, 5.328], [1.292, 8.655, 7.042], [1.104, 1.299, 12.794], [8.154, 0.487, 7.188], [1.854, 2.555, 6.102], [8.38, 9.189, 10.879], [3.204, 4.705, 9.529], [6.603, 0.297, 13.678], [5.49, 4.216, 10.798], [9.471, 7.399, 7.26], [4.474, 5.903, 14.248], [7.084, 4.106, 6.103], [6.812, 7.417, 11.687], [0.365, 1.894, 11.466], [6.586, 1.897, 10.34], [4.112, 8.298, 11.508], [10.009, 3.853, 5.847], [5.543, 4.683, 8.25], [4.148, 0.711, 14.166], [9.561, 6.934, 11.415], [8.182, 7.584, 10.835], [4.846, 6.129, 12.699], [2.677, 9.007, 11.582], [2.164, 1.002, 8.24], [5.217, 7.128, 11.498], [2.068, 5.464, 8.663], [10.14, 3.235, 11.907], [4.058, 1.778, 9.843], [5.212, 2.382, 12.586], [8.352, 6.4, 7.892], [6.032, 5.204, 6.776], [10.206, 9.215, 9.034], [9.272, 3.373, 22.782], [1.766, 10.234, 22.164], [3.316, 1.105, 16.823], [7.455, 1.165, 20.553], [1.175, 5.683, 12.281], [1.069, 8.681, 20.128], [3.208, 8.634, 22.612], [1.705, 5.126, 16.778], [7.541, 4.315, 20.896], [9.012, 6.958, 14.811], [9.85, 8.718, 24.427], [5.836, 3.569, 21.717], [1.797, 1.639, 24.088], [2.978, 1.598, 22.426], [7.438, 0.159, 18.811], [4.955, 5.67, 21.487], [3.531, 1.632, 18.899], [4.026, 3.416, 22.578], [8.583, 1.455, 22.578], [5.538, 7.678, 16.743], [7.077, 6.584, 19.033], [6.707, 4.79, 23.323], [5.863, 0.224, 21.572], [5.673, 9.572, 15.92], [9.663, 7.068, 22.541], [7.109, 7.781, 24.353], [5.834, 6.654, 23.402], [6.589, 9.347, 20.227], [9.777, 10.209, 22.287], [1.401, 3.59, 22.289], [1.878, 8.686, 24.242], [6.629, 2.145, 22.753], [9.488, 10.418, 19.035], [0.523, 6.96, 24.002], [1.62, 6.85, 22.303], [2.253, 5.069, 20.395], [5.651, 7.449, 20.347], [10.283, 8.564, 17.181], [1.789, 5.065, 24.311], [0.053, 0.209, 17.177], [10.102, 4.0, 18.518], [1.931, 6.806, 18.612], [8.423, 4.996, 19.309], [0.817, 10.144, 15.464], [8.616, 5.278, 22.543], [9.749, 6.154, 16.61], [0.772, 3.392, 20.276], [8.892, 3.657, 15.697], [0.829, 6.681, 20.366], [2.92, 5.21, 22.603], [0.408, 3.422, 23.983], [9.602, 6.808, 19.317], [8.279, 8.577, 22.948], [9.792, 1.457, 24.27], [0.514, 0.156, 20.444], [10.064, 5.019, 20.926], [2.669, 8.628, 17.091], [7.276, 10.371, 22.946], [3.009, 4.92, 18.311], [9.813, 5.248, 24.323], [2.082, 1.675, 20.608], [5.293, 8.426, 22.165], [7.322, 7.006, 21.863], [1.584, 0.156, 18.608], [3.838, 6.801, 23.664], [4.204, 10.558, 22.85], [4.662, 5.761, 17.398], [3.388, 7.811, 20.705], [8.58, 7.587, 17.789], [4.772, 1.928, 20.733], [4.461, 3.375, 18.152], [0.584, 10.307, 23.876], [2.063, 0.401, 14.191], [6.077, 2.232, 15.771], [5.621, 0.876, 18.09], [3.799, 10.235, 19.792], [5.452, 4.829, 14.941], [9.086, 1.451, 14.013], [2.453, 9.359, 13.141], [1.254, 7.254, 16.623], [9.054, 3.608, 13.511], [10.468, 3.903, 16.541], [5.833, 4.069, 16.765], [4.686, 8.053, 18.604], [8.139, 0.146, 14.766], [0.491, 2.142, 16.625], [8.5, 0.477, 16.646], [7.201, 8.935, 17.799], [8.776, 8.943, 14.383], [10.044, 1.9, 20.872], [2.077, 3.14, 18.684], [5.037, 0.777, 16.218], [8.626, 5.584, 13.63], [7.39, 4.097, 17.925], [4.53, 7.285, 15.091], [7.387, 6.99, 16.131], [2.85, 8.829, 19.008], [0.72, 6.887, 14.602]]}, "run_times": ["melt and quench of 2 cells with the learned potential PET-MAD, 64 runs (170 atoms): 2,002 to 7,638 s each on 4 vCPUs (AMD EPYC, Intel Xeon).", "r²SCAN relaxation, 128 runs (170 atoms): 120 to 1,322 s each on 16 vCPUs (AMD EPYC, Intel Xeon).", "HSE06 single point, 4 runs (170 atoms): 693 to 792 s each on 16 vCPUs (AMD EPYC)."]}